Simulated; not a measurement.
{"formula": "MgGeTe2", "space_group": "R-3m", "property": "point defect", "of": {"defect": "Ge on Te's site"}, "method": {"name": "DD-RSH-CAM supercell at one k-point, with the atoms held where r²SCAN+rVV10 left them after a search in PBEsol, and corrected for its size", "program": "VASP 6.6.1, with our DFT code for the band gap and the permittivities, and pydefect 0.10.1 for the correction"}, "notes": ["Only the nearest neighbours are listed, so longer bonds may be left out."], "caution": "Some of these results are doubtful; see the notes after them.", "structure": {"cell": {"a": 4.226, "c": 20.531}, "sites": [["Mg", "3a", 0, 0, 0], ["Ge", "3b", 0, 0, 0.5], ["Te", "6c", 0, 0, 0.2508]], "relaxed_in": "r²SCAN+rVV10", "starting_structure": "a calculated one from the Alexandria database"}, "values": {"host_band_gap_eV": 0.51, "stable_charges": null, "transition_levels": [{"charges": "0/-1", "above_valence_band_eV": null, "below_conduction_band_eV": null}, {"charges": "-1/-2", "above_valence_band_eV": null, "below_conduction_band_eV": null}]}, "ground_state": {"method": "r²SCAN+rVV10", "program": "our DFT code", "energy_above_hull_meV_per_atom": 80, "magnetic_order": "none"}, "notes_on_the_results": {"notes": ["Charges from 0 to −2 were calculated, in a supercell of 48 atoms whose images lie 11.1 Å apart. There, at one mean-value k-point, away from Γ, VASP relaxed eight defect structures with PBEsol, and then, with r²SCAN+rVV10, the best at each charge that the defect held. A relaxation stops, often at its first step in the second functional, once it is predicted to gain under 4 meV more in the first or 8 meV in the second, and that gain is counted. One that runs out of steps may have up to 50 meV left. The size correction (after Kumagai and Oba) uses a static permittivity of 61 to over 200 by axis.", "VASP then ran DD-RSH-CAM on two of the defect's structures and on the perfect cell, with the atoms held. Those are the states that were stable in r²SCAN or might become so, and the hybrid hasn't tested any other charge. The valence-band top is the perfect cell's highest level, moved by r²SCAN's step from its k-point to the true top, and the gap of 0.5 eV is DD-RSH-CAM's by our DFT code. These values leave out spin–orbit coupling, which narrows the ground state's gap by 0.07 eV. DD-RSH-CAM's share of exact exchange falls from 100% at short range to 6% at long range, which is the inverse of the crystal's electronic permittivity, and is half way between at 0.4 Å.", "As the Fermi level rises through the gap, the defect's charge seems to go from 0 to −1, then −2. (0/−1) isn't settled: at a charge of 0, a further hole may well be held like the one before it, but this method can't show by how much. (−1/−2) isn't settled: at a charge of −1, not every starting structure settled in the search for a distortion that traps its hole. It isn't known whether the defect can turn positive.", "Counting from the valence-band top, the study from r²SCAN+rVV10's energies, in HSE06's gap of 0.6 eV, has (0/−1) not settled; (−1/−2) not settled. Not all of that study's levels are settled.", "At a charge of −2, it has 3 Ge at 2.53 to 2.56 Å and 3 Mg at 2.80 Å, where Te had 3 Mg at 2.97 Å and 3 Ge at 2.99 Å.", "These further numbers aren't settled. By DD-RSH-CAM's own states, at −1 and −2, (−1/−2) lies 0.00 eV inside the valence band.", "The remaining notes are on the crystal's structure and ground state.", "In r²SCAN+rVV10, a gap as narrow as this crystal's is often half the real one, or less."], "on_the_method": {"known_error": "This sort of defect wasn't checked systematically, but donors' levels deeper than 0.1 eV were 0.4 eV from measured ones on average, and anion vacancies' 0.2 eV."}}, "run_times": {"this_property": ["Our DFT code, r²SCAN DFPT permittivity and Born charges with their ground state (4 atoms, 196 k-points, 784-point k-mesh for the density and further k-points of its own for the field's response): 62 s on 4 vCPUs (Intel Xeon).", "Our DFT code, RPA@r²SCAN dielectric matrix at one q-point with its ground state (4 atoms, 4 k-points, 950 empty bands, 150 eV screening cutoff): 7 s on 16 vCPUs (Intel Xeon).", "Our DFT code, DD-RSH-CAM single point (4 atoms, 196 k-points): 55 s on 16 vCPUs (Intel Xeon).", "Our DFT code, DD-RSH-CAM's screened stand-in single point with band energies (4 atoms, 196 k-points, bands at 7 k-points): 2.4 min on 16 vCPUs (Intel Xeon).", "Our DFT code, r²SCAN single point, 2 runs (4 atoms): 5 s (108 k-points) and 5 s (392 k-points) on 4 vCPUs (AMD EPYC).", "Our DFT code, r²SCAN single point with band energies, 5 runs (4 atoms): from 5 s (242 k-points, bands at 19 k-points) to 9 s (242 k-points, bands at 150 k-points) on 4 vCPUs, summing to 33 s.", "Our DFT code, HSE06 single point with band energies (4 atoms, 196 k-points, bands at 7 k-points): 70 s on 16 vCPUs (Intel Xeon).", "Our DFT code, r²SCAN DFPT Γ-point phonons, permittivity and Born charges with their ground state (4 atoms, 196 k-points, 784-point k-mesh for the density and further k-points of its own for the field's response): 92 s on 4 vCPUs (Intel Xeon).", "Our DFT code, r²SCAN DFPT Γ-point phonons with their ground state (4 atoms, 500 k-points): 17 s on 16 vCPUs (Intel Xeon).", "pydefect, finite-size charge corrections, 8 runs: 2 to 3 s each on 4 vCPUs (AMD EPYC), summing to 22 s.", "Its runs, timed or not, include those on the perfect crystal, and the semilocal search for the defect's structures."]}}